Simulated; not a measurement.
{"formula": "CrFe5Ni6", "space_group": "C2/m", "property": "Bader charges", "method": {"name": "r²SCAN, with Bader's analysis of the density", "program": "our DFT code", "known_error": "In our tests on over 100 crystals, our DFT code's and VASP's mean charges of an element differed by 0.01 e in the median, and by about 0.3 e at most, in perchlorates, where our DFT code's match a calculation with all the electrons."}, "notes": ["Sites are numbered by element in the order of the structure's list, and are given only where an element's atoms differ by 0.05 e or more.", "A Bader charge is not an oxidation state: in a salt it's usually smaller, and in an alloy it also counts how the atoms share the space.", "Our own script averages the atoms' charges, and gives any maximum of the density on a bond between two like atoms of a non-metal or metalloid to those atoms.", "Electrons between the atoms, as in an electride, count as an atom's unless the density has a maximum there.", "The remaining notes are on the crystal's structure and ground state.", "r²SCAN puts the magnetic metals Cr, Fe and Co too low in energy beside many of their compounds, so one that has been made can seem unstable, most of all where that element is among its competing phases.", "r²SCAN can give a metal moments that are too large, or that the real one lacks, and can choose the wrong order."], "structure": {"cell": {"a": 12.326, "b": 5.037, "c": 4.363, "beta": 90.15}, "sites": [["Cr", "2a", 0, 0, 0], ["Fe", "2b", 0, 0.5, 0], ["Fe", "4i", 0.167, 0, 0.3314], ["Fe", "4i", 0.3331, 0, 0.6687], ["Ni", "4h", 0, 0.2519, 0.5], ["Ni", "8j", 0.1666, 0.2501, 0.8314]], "relaxed_in": "r²SCAN", "starting_structure": "a calculated one from the Alexandria database"}, "values": {"mean_charges_e": {"Cr": 0.74, "Fe": 0.3, "Ni": -0.38}, "charges_of_unlike_sites_e": {"Fe1": 0.25, "Fe2": 0.29, "Fe3": 0.34}, "mean_basin_volumes_Å3": {"Cr": 10.1, "Fe": 10.8, "Ni": 11.9}}, "ground_state": {"method": "r²SCAN", "program": "our DFT code", "energy_above_hull_meV_per_atom": 49, "magnetic_order": "ferrimagnetic"}, "run_times": {"this_property": ["Our DFT code, r²SCAN single point with Bader charges (12 atoms, 640 k-points, spin-polarised): 56 s on 16 vCPUs (AMD EPYC)."]}}